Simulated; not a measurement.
{"formula": "Gd4GaSbS9", "space_group": "Aea2", "property": "a calculation that gave no result", "of": "the band gap in LAK, TASK, mTASK or HLE17, semilocal stand-ins for a hybrid", "method": {"name": "a meta-GGA made for gaps, starting from the crystal as relaxed in r²SCAN", "program": "VASP 6.6.1", "settings": {"functional": "mTASK"}, "in_general": "Each meta-GGA is self-consistent on the ground state's structure and magnetic order, without spin–orbit coupling. Against measured gaps, our mean signed errors for s–p semiconductors and for insulators over 4.5 eV were: TASK +0.1 and −0.5 eV, mTASK +0.4 and +0.5, LAK −0.2 and −2.4, HLE17 −0.3 and −1.7, and r²SCAN −0.6 and −2.5. All were low for oxides with empty d shells, and TASK averaged −0.7 in oxides and fluorides. VASP gives the levels, and our own scripts find the band edges. Any check in GPAW calls Libxc through a wrapper of our own for LAK and HLE17, and makes some of its PAW files afresh."}, "notes": ["Its times may leave out other runs that it had begun."], "structure": {"cell": {"a": 13.603, "b": 13.979, "c": 14.227}, "sites": [["Gd", "8b", 0.0995, 0.1719, 0], ["Gd", "8b", 0.1041, 0.1102, 0.4509], ["Gd", "8b", 0.185, 0.1661, 0.718], ["Gd", "8b", 0.1878, 0.3906, 0.4909], ["Ga", "8b", 0.0909, 0.3951, 0.227], ["Sb", "8b", 0.1141, 0.4213, 0.7633], ["S", "4a", 0, 0, 0.0069], ["S", "4a", 0, 0, 0.6359], ["S", "8b", 0.011, 0.1925, 0.8198], ["S", "8b", 0.0697, 0.2536, 0.5747], ["S", "8b", 0.0812, 0.0936, 0.2543], ["S", "8b", 0.0997, 0.4097, 0.935], ["S", "8b", 0.1882, 0.3019, 0.1324], ["S", "8b", 0.1977, 0.4865, 0.3143], ["S", "8b", 0.2451, 0.2326, 0.3861], ["S", "8b", 0.247, 0.0581, 0.0702]], "relaxed_in": "r²SCAN", "starting_structure": "a measured one from the Crystallography Open Database"}, "notes_on_the_results": {"notes": ["It was stopped before it finished."]}, "run_times": {"this_calculation": ["VASP, mTASK ground state and band-edge search, including its r²SCAN start, unfinished (60 atoms, 8 k-points, spin-polarised): 13 h on 60 vCPUs (Intel Xeon)."]}}